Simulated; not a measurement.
{"formula": "Tl2Rh2PuO6", "space_group": "C2/m", "property": "effective masses", "method": {"name": "r²SCAN without spin–orbit coupling or phonons, as the bare bands' conductivity masses, averaged over each edge's carriers at 300 K", "program": "The DFT code and BoltzTraP2 26.3.1", "known_error": "Our tests don't cover masses that fail their checks, or that are from a gap under 0.1 eV."}, "notes": ["Carrier masses, by BoltzTraP2 on the DFT code's bands in r²SCAN without spin–orbit coupling, whose gap is 0.07 eV. They are averaged over the carriers in all of a band edge's valleys at 300 K, with one relaxation time. The figures in these notes are only a guide, and aren't given as values.", "In reality an actinide's 5f bands are much changed by spin–orbit coupling and by correlation, which are left out, so the figures for any edge that is made of them are only a rough guide.", "The remaining notes are on the crystal's structure and ground state.", "A partly filled 5f shell has several states in r²SCAN, and a calculation can end in one that is up to 0.1 eV per atom above the lowest, with another gap and another ranking of the magnetic orders.", "r²SCAN puts the filled 5f levels of plutonium too high and the empty ones too low, so the real gap may be much wider than r²SCAN's, as it was by 1.5 to 2 eV in our tests of three dioxides.", "r²SCAN can choose the wrong magnetic order, or give one to a crystal that really has none."], "caution": "Some of these results are doubtful; see the notes after them.", "structure": {"cell": {"a": 5.416, "b": 9.639, "c": 6.616, "beta": 89.97}, "sites": [["Tl", "4g", 0, 0.3351, 0], ["Rh", "4h", 0, 0.3344, 0.5], ["Pu", "2c", 0, 0, 0.5], ["O", "4i", 0.3594, 0, 0.6675], ["O", "8j", 0.1734, 0.1791, 0.3378]], "relaxed_in": "r²SCAN", "starting_structure": "a calculated one from the Alexandria database"}, "values": {"electron_mass_mₑ": null, "hole_mass_mₑ": null}, "ground_state": {"method": "r²SCAN", "program": "dft", "energy_above_hull_meV_per_atom": 58, "magnetic_order": "antiferromagnetic", "kind_of_order_is_decided_in_this_method": false}, "notes_on_the_results": {"notes": ["Electrons: 0.72 mₑ at 10° from a, 0.75 along b and 0.97 at 10° from the normal to the ab plane, with a harmonic mean of 0.80. Their density-of-states mass, with all bands and valleys, is 1.50 mₑ. At the edge's own wavevector, the next band of its spin lies 1.09 eV higher. Among the states within 0.1 eV of the edge, that vertical distance falls to about 0.64 eV.", "Holes: 12.9 mₑ at 2° from [101], 17.9 at 13° from [10−1] and 35.3 along b, with a harmonic mean of 18.6. Their density-of-states mass, with all bands and valleys, is 16.0 mₑ. At the edge's own wavevector, the next band of its spin lies 0.17 eV lower. Among the states within 0.1 eV of the edge, that vertical distance falls to about 0.06 eV.", "The magnetic cell is twice as large as the crystal's primitive cell. That folds the bands, so the next band can be the same one, brought from another wavevector.", "With a gap under 0.1 eV the masses are unsure, since a slight error in the levels could close it, or change a light mass greatly.", "The remaining notes are on the crystal's structure and ground state.", "The ground state's moments on plutonium are the spins alone, without the orbital moments that spin–orbit coupling brings. The real moments on plutonium, and their order, may be quite different, or they may vanish.", "The magnetic order is undecided, since the lowest states are too close to rank with confidence."]}, "run_times": {"this_property": ["r²SCAN single point with band energies, 7 runs (22 atoms, 270 k-points, spin-polarised): from 47 s (bands at 35 k-points) to 3.6 min (bands at 320 k-points) on 16 vCPUs, summing to 17 min.", "BoltzTraP2, band interpolation and Boltzmann transport (22 atoms, 10 bands, 583 irreducible k-points): 20 s on 4 vCPUs (AMD EPYC).", "Together these used 4.4 vCPU-hours."]}}